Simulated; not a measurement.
{"material": "perovskite SrZrO₃ with 1 Ga for Zr and 1 interstitial H in 8 formula units, in the lowest arrangement found, stress-free", "wanted": "its permittivity, soft modes and gap, as a capacitor's dielectric", "series": ["perovskite SrMO₃ with 1 Ga for M and 1 interstitial H in 8 formula units, in the lowest arrangement found, stress-free: M changes", "perovskite AZrO₃ with 1 Ga for Zr and 1 interstitial H in 8 formula units, in the lowest arrangement found, stress-free: A changes", "perovskite SrZrO₃ with 1 M for Zr and 1 interstitial H in 8 formula units, in the lowest arrangement found, stress-free: M changes", "perovskite SrZrO₃ with 1 Ga for Zr in 8 formula units, made neutral, in the lowest arrangement found, stress-free: what makes it neutral changes"], "method": "Plane-wave PAW DFT in VASP 6.6.1 (a patched build, r10), at 0 K and without spin, in a neutral periodic cell, Sr₈Zr₇GaHO₂₄. It has a cutoff of 600 eV, mostly the GW potentials, a correction for Pulay stress, and 8 k-points, moved a quarter of a step off Γ. The learned potential PET-MAD relaxed all 4 distinct arrangements of the added and missing atoms. It then searched for distortions from 37 shaken starts, and PBEsol relaxed its lowest 3 minima and went on from the lowest. Each functional relaxed the atoms and the lattice itself, and went on downhill wherever a vibration at Γ was unstable, alone or with a strain, whose stiffness was taken from the learned potential. So only distortions with this cell's period were tried. Force constants are by central differences: along all 120 directions in PBEsol, and along the soft and polar ones (25 in r²SCAN+rVV10 and 25 in the LDA) in the others, with PBEsol's between the rest. Optical permittivities and Born charges are by perturbation theory, which VASP doesn't have for meta-GGAs. So each permittivity that is labelled r²SCAN+rVV10 has that functional's structure and forces, but PBEsol's optical part and Born charges on that structure. For fields of 1 MV/cm, the atoms are relaxed at fixed strain under the field's forces on their zero-field Born charges, with the symmetry that the field leaves. Gaps are on a finer mesh through Γ. A hybrid's is for the r²SCAN+rVV10 structure, as PBEsol's gap there plus the hybrid's change from it on a coarse mesh. The dielectric-dependent hybrid is PBE0 with its share of exact exchange set to 1 over PBEsol's mean optical permittivity there. In r²SCAN+rVV10 the force on an atom of Ga has a numerical ripple as it crosses the real-space grid. That was measured by sliding the whole crystal rigidly, at one k-point, and taken off the force constants, though some of it remains in the structure and in the values in a field. ", "definitions": "Permittivities are relative and at fixed strain, for one domain with classical ions at 0 K, and have no part from moving walls, hopping defects or carriers. a, b and c are the conventional axes of the ideal perovskite structure, as this cell deforms them. Where it shears them, values along a, b and c are along the three perpendicular directions that lie nearest to them. A mean is a third of the trace. A numerical range is for every force constant being 0.1 eV/Å² stiffer or softer, and a permittivity is given as over a value where a direction that carries a dipole is too flat to resolve. The permittivity between two fields is the change in electric displacement over the change in field, each applied to the relaxed cell. An axis's soft mode is the lowest transverse vibration that gives at least a tenth of the ions' permittivity along it, or else the one that gives most. Where several give about a tenth, a slight change in the forces can change which that is. A negative frequency is an imaginary one. A polar distortion is one that allows a polarisation which the ions on their ideal sites wouldn't, and may be only a dopant's off-centring. Shifts are from the nearest ideal sites, less the anions' mean shift. Their polarisation has no part from the electrons, and includes that of the atoms that move around a dopant or vacancy, which isn't ferroelectricity. Space groups hold within 0.012 Å, and coordinations are Hoppe's effective ones. A cell's framework is the bonds of the cations on Zr's sites, up to 1.3 times each one's mean length. The cell counts as its phase while it keeps most of the ideal framework's bonds, gains few others, and keeps roughly its shape, so it may be tilted, distorted, or rebuilt around a dopant.", "known_errors": ["Against measurements, where the first method is judged by marks that were set beforehand. In these checks alone, a cell with any polar distortion counts as having a 1/ε of 0, since none of the measured crystals is ferroelectric.", "1/ε of zirconates, hafnates, scandates and like perovskites at room temperature, in r²SCAN+rVV10, PBEsol and the LDA: 22 values are off by a mean 10%, 13% and 11%, or with signs −2.5%, −8% and −2.3% (mark 20%). That passes.", "1/ε between undoped oxides or their axes, in r²SCAN+rVV10, PBEsol and the LDA: 20 changes are off by 23%, 24% and 26% of their mean size (mark 50%); the sign is right in 20, 20 and 20 of 20 (mark 80%). That passes. Scored again afterwards, with each polar cell's own permittivity: 20 changes are off by 24%, 26% and 26% of their mean size; the sign is right in 20, 19 and 20 of 20.", "1/ε with doping or alloying, in rutile, perovskites and MgO, where Al in rutile has only a sign, in r²SCAN+rVV10, PBEsol and the LDA: 7 changes are off by 132%, 122% and 136% of their mean size (mark 50%); the sign is right in 8, 5 and 7 of 10 (mark 80%). That misses. Scored again afterwards, with each polar cell's own permittivity: 7 changes are off by 62%, 72% and 63% of their mean size; the sign is right in 8, 6 and 7 of 10.", "The permittivity in a field has no check against measurements for such oxides.", "Undoped oxides' soft modes at room temperature, in r²SCAN+rVV10, PBEsol and the LDA: 11 values are off by a mean 17%, 27% and 15%, or with signs −14%, −27% and −9% (mark 15%). That misses.", "Undoped oxides' lattice constants at room temperature, in r²SCAN+rVV10, PBEsol and the LDA: 12 values are off by a mean 0.2%, 0.3% and 1.2%, or with signs −0.2%, −0.3% and −1.2% (mark 0.5%). That passes.", "Undoped oxides' optical permittivity, which for the first method is PBEsol's on its structure, in r²SCAN+rVV10, PBEsol and the LDA: 7 values are off by a mean 15%, 16% and 15%, or with signs 15%, 16% and 15% (mark 10%). That misses.", "Undoped oxides' gaps, mostly optical ones, in HSE06, the dielectric-dependent hybrid, r²SCAN+rVV10, PBEsol and the LDA: 18 values are off by a mean 8%, 6%, 29%, 42% and 40%, or with signs −2.6%, 3.0%, −29%, −42% and −40% (mark 10%); 11 changes are off by 38%, 20%, 38%, 48% and 43% of their mean size (mark 50%); the sign is right in 10, 11, 10, 9 and 10 of 11 (mark 80%). That passes.", "A ferroelectric cell's permittivity is that of one frozen domain. So a dopant or strain that makes it more polar can lower it here, and yet raise it at room temperature, by bringing the Curie point nearer. No such permittivity has a check against measurements.", "A finer k-mesh moved a soft mode's force constant by up to 0.1 eV/Å² in rutile, anatase and SrTiO₃, which is about 3% of a permittivity of 100, and 30% of one of 1,000. Equivalent axes can differ by as much. Four cases were repeated whole on finer meshes, which moved their gaps by under 1%.", "In the first 63 repeats in Quantum ESPRESSO, with other potentials, PBEsol's 1/ε differed by a median 3%. Soft crystals differed more: KTaO₃'s permittivity was about 330 here and 2,500 there, and BaO's 109 and 75.", "A doped cell is one arrangement, and not an average over them. So the arrangement, and the cell's shape, can decide the sign of a change, and of a trend with the share.", "The learned potential slightly favours polar forms. Of the first 135 cells that were searched again from another seed, two ended lower, by 1 and 4 meV per formula unit. "], "doubts": ["Some of these results are doubtful; see the notes after them."], "static_permittivity_along_a_b_c": {"r²SCAN+rVV10": [35.9, 30.9, 29.5], "PBEsol": [39.5, 33.1, 31.6], "LDA": [34.9, 29.7, 28.7]}, "mean_static_permittivity": {"r²SCAN+rVV10": 32.1, "PBEsol": 34.7, "LDA": 31.1}, "principal_static_permittivities": {"r²SCAN+rVV10": [27.7, 30.0, 38.7], "PBEsol": [29.8, 32.1, 42.3], "LDA": [27.0, 28.4, 37.8]}, "optical_permittivity_along_a_b_c": {"PBEsol on the r²SCAN+rVV10 structure": [4.54, 4.6, 4.61], "PBEsol": [4.54, 4.6, 4.61], "LDA": [4.53, 4.59, 4.61]}, "along a (the most polarisable axis in PBEsol)": {"static_permittivity's_numerical_range": {"r²SCAN+rVV10": [34.6, 37.4], "PBEsol": [37.9, 41.3], "LDA": [33.5, 36.5]}, "permittivity_between_fields_of_±1_MV_per_cm": {"r²SCAN+rVV10": 35.7, "PBEsol": 39.4, "LDA": 35.1}, "polarisation_gained_in_each_field_uC_per_cm2": {"r²SCAN+rVV10": [3.07, 3.07], "PBEsol": [3.4, 3.4], "LDA": [3.0, 3.04]}, "energy_stored_in_each_field_J_per_cm3": {"r²SCAN+rVV10": [1.53, 1.53], "PBEsol": [1.69, 1.7], "LDA": [1.5, 1.53]}}, "soft_mode_along_a_b_c_per_cm": {"r²SCAN+rVV10": [209, 201, 235], "PBEsol": [116, 194, 197], "LDA": [208, 233, 203]}, "its_share_of_the_ions'_permittivity": {"r²SCAN+rVV10": [0.15, 0.1, 0.13], "PBEsol": [0.11, 0.15, 0.11], "LDA": [0.15, 0.12, 0.1]}, "the_cell's_lowest_and_highest_optical_vibration_per_cm": {"PBEsol": [70, 3004]}, "gap_eV": {"r²SCAN+rVV10": 4.24, "PBEsol": 3.74, "LDA": 3.79, "HSE06": 5.31, "dielectric-dependent hybrid": 5.77}, "dielectric-dependent_hybrid's_share_of_exact_exchange": 0.218, "space_group": {"r²SCAN+rVV10": "P1, with a polar distortion", "PBEsol": "P1, with a polar distortion", "LDA": "P1, with a polar distortion"}, "a_b_c_A": {"r²SCAN+rVV10": [4.1, 4.083, 4.071], "PBEsol": [4.089, 4.074, 4.063], "LDA": [4.051, 4.038, 4.03]}, "angles_deg": {"r²SCAN+rVV10": [89.5, 90.3, 90.1], "PBEsol": [89.4, 90.5, 90.2], "LDA": [89.3, 90.5, 90.2]}, "volume_per_formula_unit_A3": {"r²SCAN+rVV10": 68.14, "PBEsol": 67.69, "LDA": 65.92}, "mean_polar_shift_of_Zr_along_a_b_c_A": {"r²SCAN+rVV10": [0.022, 0.003, 0.0], "PBEsol": [0.02, 0.003, 0.0], "LDA": [0.017, 0.004, 0.001]}, "polarisation_of_the_ions'_shifts_by_formal_charges_uC_per_cm2": {"r²SCAN+rVV10": 1.1, "PBEsol": 1.4, "LDA": 1.6}, "mean_angle_at_the_anions_that_join_octahedra_deg": {"r²SCAN+rVV10": 156.4, "PBEsol": 155.6, "LDA": 154.8}, "what_explains_them_in_r²SCAN+rVV10": {"by_element": {"Sr": {"mean_bond_A": 2.673, "shortest_bond_A": 2.477, "coordination": 8.0, "largest_shift_A": 0.28, "mean_PBEsol_born_charge_along_a_b_c_e": [2.48, 2.5, 2.52]}, "Zr": {"mean_bond_A": 2.093, "shortest_bond_A": 1.998, "coordination": 6.0, "largest_shift_A": 0.12, "mean_PBEsol_born_charge_along_a_b_c_e": [5.75, 5.85, 5.84]}, "Ga": {"mean_bond_A": 2.012, "shortest_bond_A": 1.912, "coordination": 5.7, "largest_shift_A": 0.18, "mean_PBEsol_born_charge_along_a_b_c_e": [3.52, 3.92, 3.83]}, "O": {"largest_shift_A": 0.49, "mean_PBEsol_born_charge_along_a_b_c_e": [-2.69, -2.72, -2.74]}, "H": {"mean_bond_A": 0.982, "shortest_bond_A": 0.982, "coordination": 1.0, "largest_shift_A": 0.53, "mean_PBEsol_born_charge_along_a_b_c_e": [0.8, 0.32, 0.85]}}, "framework's_bonds": {"ideal": 48, "lost": 0, "new": 0}, "valence_edge": {"over_the_mean_potential_at_the_oxygen_cores_eV": 121.73, "elements'_shares": {"O": 0.95}}, "conduction_edge": {"over_the_mean_potential_at_the_oxygen_cores_eV": 125.96, "elements'_shares": {"Zr": 0.86, "O": 0.07, "Sr": 0.07}}}, "changes": {"from": "perovskite SrZrO₃, stress-free", "1000 over the mean static permittivity": {"r²SCAN+rVV10": 2.0, "PBEsol": 2.0, "LDA": 1.7, "methods_agree_on_the_sign": "yes"}, "the permittivity between fields of ±1 MV/cm along the most polarisable axis": {"r²SCAN+rVV10": -0.2, "PBEsol": 0.0, "LDA": 0.0, "methods_agree_on_the_sign": "too close to tell"}, "the gap, in eV": {"r²SCAN+rVV10": -0.06, "PBEsol": -0.02, "LDA": -0.01, "HSE06": -0.04, "dielectric-dependent hybrid": 0.0, "methods_agree_on_the_sign": "too close to tell"}}, "r²SCAN+rVV10_structure": {"cell_A": [[8.199, -0.01, -0.024], [-0.01, 8.165, 0.033], [-0.024, 0.033, 8.142]], "fractional_positions": {"Sr": "0.0072 0.0204 0.0070; 0.0120 0.0127 0.5206; 0.0048 0.5079 0.0150; 0.0075 0.5203 0.5128; 0.4958 0.9863 0.9839; 0.5026 0.9799 0.4726; 0.4929 0.4855 0.9746; 0.4932 0.4877 0.4940", "Zr": "0.2534 0.2506 0.2531; 0.2512 0.7496 0.2472; 0.2505 0.7528 0.7500; 0.7499 0.2510 0.2514; 0.7645 0.2535 0.7467; 0.7526 0.7491 0.2464; 0.7512 0.7519 0.7489", "Ga": "0.2309 0.2556 0.7569", "O": "0.2172 0.2777 0.9971; 0.0015 0.2041 0.2775; 0.2939 0.0005 0.2219; 0.2973 0.2227 0.5113; 0.0037 0.2778 0.7075; 0.2164 0.0075 0.7790; 0.2969 0.7224 0.9995; 0.0022 0.7791 0.1967; 0.2094 0.5002 0.2802; 0.2101 0.7792 0.4983; 0.0005 0.7123 0.7823; 0.2785 0.4957 0.7254; 0.7790 0.2892 0.9972; 0.5008 0.3001 0.2229; 0.7085 0.0008 0.2108; 0.7064 0.2122 0.5014; 0.4942 0.2244 0.7781; 0.7846 0.0026 0.7893; 0.7065 0.7108 0.9979; 0.5018 0.7201 0.2969; 0.7963 0.4999 0.2867; 0.7940 0.7906 0.4980; 0.5007 0.7900 0.7145; 0.7157 0.5003 0.7090", "H": "0.4635 0.2152 0.6618"}}, "notes_on_the_results": {"doubts": ["In r²SCAN+rVV10, PBEsol and the LDA the cell is polar, so its permittivity may be a frozen ferroelectric's, and far from that at room temperature."]}, "run_times": ["a search with the learned potential PET-MAD (41 atoms): 248 s on 16 vCPUs (AMD EPYC).", "PBEsol relaxation in VASP, 4 runs (41 atoms): 211 to 660 s each on 32 vCPUs (AMD EPYC, Intel Xeon).", "PBEsol forces on displaced atoms in VASP, 15 runs (41 atoms): 944 to 2,416 s each on 32 vCPUs (AMD EPYC, Intel Xeon).", "r²SCAN+rVV10 relaxation in VASP (41 atoms): 1,420 s on 32 vCPUs (AMD EPYC).", "PBEsol permittivity and Born charges by perturbation theory in VASP, 2 runs (41 atoms): 2,250 to 2,415 s each on 32 vCPUs (Intel Xeon).", "r²SCAN+rVV10 forces on displaced atoms in VASP, 11 runs (41 atoms): 819 to 1,623 s each on 32 vCPUs (AMD EPYC, Intel Xeon).", "r²SCAN+rVV10 forces on a crystal that slides across the grid in VASP, 2 runs (41 atoms): 1,764 to 2,436 s each on 16 vCPUs (AMD EPYC).", "r²SCAN+rVV10 relaxation under constant forces in VASP, 2 runs (41 atoms): 1,349 to 1,551 s each on 32 vCPUs (Intel Xeon).", "r²SCAN+rVV10 levels on a fine mesh in VASP (41 atoms): 1,186 s on 32 vCPUs (AMD EPYC).", "PBEsol relaxation under constant forces in VASP, 2 runs (41 atoms): 240 to 397 s each on 32 vCPUs (AMD EPYC, Intel Xeon).", "PBEsol levels on a fine mesh in VASP, 2 runs (41 atoms): 675 to 726 s each on 32 vCPUs (AMD EPYC).", "LDA relaxation in VASP (41 atoms): 466 s on 32 vCPUs (AMD EPYC).", "LDA forces on displaced atoms in VASP, 5 runs (41 atoms): 302 to 1,371 s each on 32 vCPUs (AMD EPYC, Intel Xeon).", "LDA permittivity and Born charges by perturbation theory in VASP (41 atoms): 1,337 s on 32 vCPUs (AMD EPYC).", "LDA relaxation under constant forces in VASP, 2 runs (41 atoms): 375 to 399 s each on 32 vCPUs (AMD EPYC).", "LDA levels on a fine mesh in VASP (41 atoms): 639 s on 32 vCPUs (AMD EPYC).", "HSE06 single point in VASP (41 atoms): 1,005 s on 32 vCPUs (AMD EPYC).", "dielectric-dependent hybrid single point in VASP (41 atoms): 755 s on 32 vCPUs (AMD EPYC)."]}